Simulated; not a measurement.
{"fragment": "cyclo[C(CH)CHCHCHCH]", "formula": "C6H5", "face": "HfN(100)", "about": "Part of a network of reactions for the thermal atomic layer deposition of HfN on itself. The slab was cut from the crystal at rev-vdW-DF2's lattice (a = 4.529 Å), and is 6.9 Å thick, with its lowest 50% of atoms held and Hf and N outermost. In rev-vdW-DF2 it had the lowest surface energy of 6 endings with the film's own formula, of 6 low-index faces that aren't polar, each in its smallest cell. In rev-vdW-DF2's tests of this slab with Cl, CO and an adatom, a finer k-mesh than the energies' moved an energy of adsorption by up to 0.02 eV (1.1%), a wider cell (where the site was the same) by 0.01 eV (0.6%), and more held layers by 0.07 eV (3.0%), where the percentages are of those energies' mean size. Its low work function can bring the program's warning of density in the vacuum, but 7.5 Å more vacuum moved the energies of NH₃, NH₂ and Br by at most 0.001 eV (0.1% of their binding). Vibrations are taken on a rigid slab, so by the reduced mass the stretch of a bond to one of its N, other than H's, can be a quarter or more too low.", "method": "Plane-wave PAW DFT. rev-vdW-DF2 made the structures and vibrations, from starts that learned potentials proposed, and r²SCAN+rVV10, optB88-vdW and RPBE are single points on those structures. optB88-vdW is close kin to rev-vdW-DF2, so their agreement shows little, and RPBE has no dispersion, so it binds large fragments too weakly. A star marks what is adsorbed. Each fragment is alone in its cell on a clean face, where a film that grows is crowded and rough. Energies are electronic, with no zero-point energy unless they say so. The slab is Hf40N40, with its lowest 40 atoms held, in a cell of 1.03 nm² by 22.5 Å, with a dipole correction. Its k-mesh is 2×2 shifted for structures and 3×3 for energies, which are extrapolated from a Gaussian smearing of 0.2 eV. Each energy had a search for lower electronic states. rev-vdW-DF2's also tested for a magnet, and the other methods have spin only where it found one. Free molecules and solids were relaxed in rev-vdW-DF2 too, in cells and meshes of their own, and each method has one cutoff for them and the slab. Atoms count as bonded within 1.22 times the sum of their covalent radii plus 0.1 Å, and hollows of different stacking aren't told apart. Wavenumbers are with the slab held still, so by the reduced mass the stretch of a bond to one of its atoms is too low, by up to about half where that atom is much the lighter.", "search": "The learned potential PET-MAD relaxed 112 starts, which were made by docking it at random sites. It then tried 96 changes to the lowest. Another learned potential relaxed 144 more starts. DFT relaxed 5 of the proposed structures.", "known_errors": ["Against 9 binding energies of H, O and small molecules on Ru, Rh and Ir, derived from measurements, the mean absolute error was 0.33 eV (29% of the mean size) in rev-vdW-DF2, 0.49 (43%) in r²SCAN+rVV10, 0.33 (29%) in optB88-vdW and 0.29 (25%) in RPBE. In rev-vdW-DF2, all of them were too strong. RPBE's error is mostly that of NH₃ and two alkanes, which it binds too weakly or not at all. In rev-vdW-DF2, 7 differences between them of over 0.2 eV (0.61 on average) were 25% off, and 100% had the right sign. So rev-vdW-DF2 missed our pass mark (0.2 eV and 25%, with differences under 50% off and 85% right in sign). Trends between faces are barely tested. No measured case had a halogen, a precursor or a large ligand, or was on Mo or a compound.", "A random 75 early fragments were searched again, about three times as hard and from another seed. In rev-vdW-DF2 that found a state over 0.1 eV lower (3% of a mean formation energy) in 6 of them, by at most 0.8 eV. The larger ones among them had had about 50 to 65 starts on PET-MAD, where later ones have 112."], "first_starts_that_became_something_else_on_PET-MAD": {"cyclo[CCH(CHCHCH)CH]*": 1}, "formation_energy_eV": {"reaction": "6 CH4(g) → cyclo[C(CH)CHCHCHCH]* + 9.5 H2(g)", "rev-vdW-DF2": 5.82, "r²SCAN+rVV10": 6.14, "optB88-vdW": 5.55, "RPBE": 7.59, "range": "2.04 eV, 33% of their mean size (0.59 eV without RPBE)", "signs": "agree"}, "in_rev-vdW-DF2": {"bonded": "C to 2 Hf; C to 1 Hf (×5)", "bonds_to_the_slab_Å": {"C1–Hf(s)": [2.28, 2.44], "C3–Hf(s)": [2.67], "C4–Hf(s)": [2.65], "C6–Hf(s)": [2.53], "C8–Hf(s)": [2.44], "C10–Hf(s)": [2.46]}, "own_bonds_Å": {"C1–C3": 1.47, "C3–C4": 1.44, "C4–C6": 1.42, "C6–C8": 1.42, "C3–C10": 1.46, "C8–C10": 1.44}, "bader_charge_e": -1.59, "bader_charges_e": {"C1": -0.73, "C3": -0.08, "C4": -0.16, "C6": -0.17, "C8": -0.19, "C10": -0.25}, "work_function_eV": {"clean": 2.87, "with_it": 3.29}, "d_band_centre_of_the_bonded_atoms_when_clean_eV": 1.44, "largest_move_of_a_slab_atom_Å": 0.56, "wavenumbers_cm-1": "98 145 181 229 276 330 425 498 569 571 652 678 717 753 803 818 838 908 976 1028 1037 1057 1167 1199 1266 1346 1378 1400 2881 2958 3082 3111 3127", "poses_and_their_eV_above_it_on_the_structures_mesh": [["C to 2 Hf; C to 1 Hf (×3)", -0.01], ["C to 2 Hf; C to 1 Hf (×5)", 0.0], ["C to 2 Hf (×2); C to 1 Hf (×2)", 0.19], ["C to 2 Hf; C to 1 Hf (×2)", 0.25]], "structure_Å": "C1 0.00 0.00 1.88; H2 -0.71 -0.59 2.49; C3 1.39 -0.16 2.33; C4 2.07 -1.38 2.66; H5 1.59 -2.36 2.72; C6 3.46 -1.15 2.86; H7 4.20 -1.89 3.16; C8 3.70 0.24 2.66; H9 4.64 0.76 2.86; C10 2.45 0.84 2.29; H11 2.24 1.92 2.34; Hf(s) -0.72 1.31 0.15; Hf(s) 0.25 -1.56 0.02; Hf(s) 3.21 -0.55 0.41"}, "run_times": ["a search for a fragment's poses with the learned potential PET-MAD (91 atoms): 470 s on 16 vCPUs (AMD EPYC).", "relaxations with a learned potential, and not DFT (91 atoms): 28 s on one shared H100.", "rev-vdW-DF2 relaxation of a slab, 6 runs (80 to 91 atoms): 41 to 1,023 s each on 16 vCPUs (AMD EPYC, Intel Xeon).", "rev-vdW-DF2 single point on a slab, with a search for lower electronic states, 4 runs (80 to 91 atoms): 29 to 702 s each on 16 vCPUs (AMD EPYC, Intel Xeon).", "r²SCAN+rVV10 single point on a slab, with a search for lower electronic states, 2 runs (80 to 91 atoms): 399 to 616 s each on 16 vCPUs (Intel Xeon).", "optB88-vdW single point on a slab, with a search for lower electronic states, 2 runs (80 to 91 atoms): 87 to 164 s each on 16 vCPUs (AMD EPYC, Intel Xeon).", "RPBE single point on a slab, with a search for lower electronic states, 2 runs (80 to 91 atoms): 51 to 92 s each on 16 vCPUs (AMD EPYC, Intel Xeon).", "rev-vdW-DF2 force constants of an adsorbate by finite differences in the DFT code, 2 runs (91 atoms): 650 to 2,036 s each on 16 vCPUs (AMD EPYC, Intel Xeon)."]}